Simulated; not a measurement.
{"material": "amorphous Hf₆₅Si₃₀Zr₅ oxide", "family": "amorphous high-κ oxides", "design": {"base": "Hf", "second": "Zr", "second_percent": 5, "third": "Si", "third_percent": 30, "fourth": null, "fourth_percent": 0, "nitrogen": 0}, "nominal_atomic_percent": {"Hf": 21.67, "O": 66.67, "Si": 10.0, "Zr": 1.67}, "method": "One cell of this glass, which learned potentials quenched from the melt and DFT then relaxed. One cell's values scatter about the glass's. Springs kept the hot anions from pairing. So fast a quench leaves more disorder than a real glass has, and the composition may really crystallise or unmix. VASP then calculated the cells in r²SCAN+rVV10 at one k-point, without spin. A cell counts as relaxed if no force is over 0.15 eV/Å. A learned potential proposes how the ions follow a strain or a field, and directions in which it slides are pinned. That can leave one cell's modulus a fifth too high. The moduli are Voigt's averages, an upper bound. Neighbours are counted within 1.32 times the cation's usual distance to its three nearest anions, and their means are over the cations. The mean bond length averages each kind of bond's median. The formation energy is from the elements' crystals and molecules, whose runs had their own cutoff and k-meshes, with no correction. The electrons' responses are plain r²SCAN's. The spectrum is of independent electrons on a finer mesh, with the empty bands raised by HSE06's shift. Tauc's line is fitted where α is 30,000 to 200,000 per cm, and no gap is given where it ends well below the cells' lowest transitions. The index is at 633 nm, from ε∞ in a finite field, with that spectrum's dispersion.", "check_against_measurements": {"summary": "Against measurements on dense films and bulk glasses of oxides and oxynitrides, this method's mean error, and its root-mean-square error in a change, were: density 1% low and 5% (45 cases); Young's modulus 18% low and 21% (29 cases); index 1% high and 3% (34 cases); dielectric constant κ 3% low and 37% (76 cases); Tauc gap 13% low and 23% (31 cases, and 1 with no value). Over amorphous materials of all sorts, they were 1% high and 2% for 50 bond lengths, and 1% high and 13% for 53 coordination numbers. No formation energy or thermal conductivity was compared.", "properties": {"density": {"bar": "met", "least_change_taken_as_resolved": "12%"}, "Young's modulus": {"bar": "missed, with an error in a change of 21% (23% among films), against a bar of 11% and 64% for predicting no change", "least_change_taken_as_resolved": "26%"}, "refractive index": {"bar": "missed, with an error in a change of 4.1% among films, against a bar of 3.5% and 19% for predicting no change", "least_change_taken_as_resolved": "7%"}, "dielectric constant κ": {"bar": "missed, with an error in a change of 37% (45% among films), against a bar of 15% and 90% for predicting no change", "least_change_taken_as_resolved": "57%"}, "Tauc gap": {"bar": "missed, with an error in a change of 23%, against a bar of 9% and 39% for predicting no change", "least_change_taken_as_resolved": "26%"}, "mean bond length": {"bar": "missed, with an error in a change of 2.7% among films, against a bar of 2% and 22% for predicting no change", "least_change_taken_as_resolved": "4%"}, "mean coordination number": {"bar": "missed, with an error in a change of 13% (15% among films), against a bar of 10% and 69% for predicting no change", "least_change_taken_as_resolved": "17%"}}}, "atoms_in_the_cell": {"Hf": 22, "O": 66, "Si": 10, "Zr": 1}, "density_g_per_cm3": 6.958, "youngs_modulus_gpa": 115.002, "mean_coordination": 5.667, "mean_bond_length_angstrom": 2.009, "formation_energy_ev_per_atom": -3.465, "bulk_modulus_gpa": 89.156, "shear_modulus_gpa": 44.747, "failures": [], "structure_from_the_learned_potential": {"cubic_cell_side_angstrom": 10.915, "positions_angstrom": {"Hf": [[0.368, 7.679, 1.478], [1.012, 2.514, 7.371], [10.158, 0.078, 6.47], [1.36, 10.885, 10.143], [5.617, 7.187, 0.824], [8.489, 7.879, 7.836], [4.084, 4.247, 8.927], [4.012, 7.334, 6.857], [9.785, 5.386, 6.601], [2.339, 10.563, 5.033], [3.635, 10.435, 8.123], [9.592, 4.61, 1.757], [1.617, 6.234, 3.99], [9.343, 8.316, 4.451], [5.817, 8.694, 3.955], [2.61, 7.842, 9.867], [9.806, 2.84, 9.916], [4.943, 1.079, 10.738], [0.981, 5.343, 9.292], [6.318, 4.333, 6.575], [7.499, 0.848, 4.977], [3.284, 9.349, 2.019]], "O": [[3.92, 0.553, 1.574], [4.15, 2.697, 10.185], [3.863, 2.355, 4.494], [7.63, 1.738, 3.198], [1.953, 0.232, 3.057], [6.196, 2.261, 5.8], [5.61, 6.402, 2.616], [3.499, 10.545, 10.16], [0.13, 3.788, 5.797], [9.373, 6.653, 1.086], [0.554, 9.558, 5.468], [9.513, 1.631, 5.198], [0.036, 4.159, 10.843], [4.322, 3.265, 6.957], [3.058, 5.61, 9.982], [8.526, 3.986, 5.708], [2.083, 7.685, 2.676], [10.6, 6.637, 7.967], [10.846, 6.636, 5.232], [8.344, 4.15, 10.059], [6.987, 9.122, 7.901], [8.516, 6.995, 9.596], [2.974, 4.826, 3.959], [10.34, 1.563, 8.05], [0.303, 5.796, 2.449], [8.547, 0.092, 1.377], [7.658, 8.07, 3.608], [0.863, 6.939, 10.517], [6.15, 5.794, 10.276], [2.143, 3.876, 8.339], [2.397, 7.079, 5.625], [4.198, 8.462, 8.584], [7.913, 0.547, 7.151], [3.774, 7.813, 0.542], [8.61, 7.059, 6.058], [6.136, 10.496, 4.594], [7.931, 10.732, 9.727], [2.835, 9.304, 6.613], [6.179, 4.998, 4.752], [10.016, 3.612, 3.411], [5.586, 0.327, 8.723], [9.653, 9.001, 0.026], [9.069, 2.627, 1.031], [5.144, 3.848, 2.686], [10.287, 0.604, 10.372], [8.861, 10.133, 5.126], [10.387, 8.682, 2.865], [2.69, 2.84, 2.33], [10.495, 4.067, 8.286], [3.918, 0.632, 6.309], [2.161, 6.821, 8.083], [4.896, 5.628, 7.432], [1.603, 9.281, 0.598], [2.095, 0.986, 8.477], [5.251, 8.973, 2.013], [5.388, 7.758, 5.613], [7.695, 4.802, 2.428], [6.202, 3.769, 8.667], [1.587, 1.339, 0.618], [1.092, 1.079, 5.951], [1.529, 9.277, 8.777], [9.968, 9.217, 7.549], [3.653, 9.418, 3.989], [7.73, 5.484, 7.795], [6.601, 1.658, 0.696], [7.211, 8.273, 0.509]], "Si": [[8.626, 7.685, 0.107], [9.76, 3.19, 4.912], [4.564, 2.068, 5.919], [2.481, 1.301, 1.935], [6.253, 4.985, 3.137], [7.102, 10.681, 8.317], [3.707, 3.532, 3.367], [7.167, 4.945, 9.311], [9.078, 10.545, 10.855], [7.918, 1.59, 1.635]], "Zr": [[0.946, 8.084, 6.97]]}}, "structure_relaxed_by_dft": {"cubic_cell_side_angstrom": 10.852, "positions_angstrom": {"Hf": [[0.34, 7.628, 1.453], [1.076, 2.541, 7.345], [10.116, 0.089, 6.461], [1.327, 10.85, 10.078], [5.445, 7.108, 0.81], [8.486, 7.76, 7.809], [4.195, 4.278, 8.954], [3.987, 7.28, 6.81], [9.747, 5.346, 6.533], [2.322, 10.513, 4.998], [3.606, 10.373, 8.079], [9.564, 4.537, 1.691], [1.603, 6.205, 3.957], [9.282, 8.29, 4.392], [5.752, 8.662, 3.883], [2.583, 7.832, 9.811], [9.756, 2.796, 9.845], [4.928, 1.033, 10.69], [1.022, 5.302, 9.261], [6.34, 4.29, 6.554], [7.481, 0.843, 4.945], [3.207, 9.345, 1.987]], "O": [[3.853, 0.604, 1.574], [4.192, 2.679, 10.149], [3.816, 2.386, 4.523], [7.665, 1.746, 3.192], [1.891, 0.28, 3.048], [6.188, 2.245, 5.763], [5.563, 6.351, 2.598], [3.471, 10.408, 10.143], [0.202, 3.77, 5.727], [9.306, 6.564, 1.05], [0.537, 9.501, 5.4], [9.503, 1.616, 5.193], [0.08, 4.093, 10.777], [4.364, 3.215, 7.012], [3.065, 5.634, 9.951], [8.529, 3.964, 5.606], [1.984, 7.723, 2.721], [10.468, 6.631, 7.947], [10.765, 6.6, 5.165], [8.359, 4.184, 10.076], [7.004, 9.041, 7.91], [8.21, 6.731, 9.576], [3.035, 4.872, 3.944], [10.334, 1.567, 8.051], [0.306, 5.749, 2.413], [8.495, 10.847, 1.39], [7.591, 8.025, 3.565], [0.828, 6.915, 10.436], [5.964, 5.703, 10.195], [2.218, 3.871, 8.334], [2.365, 7.037, 5.596], [4.184, 8.392, 8.552], [7.889, 0.556, 7.122], [3.583, 7.713, 0.653], [8.562, 7.069, 6.0], [6.102, 10.463, 4.514], [7.801, 10.754, 9.709], [2.814, 9.24, 6.569], [6.173, 4.979, 4.732], [10.032, 3.521, 3.323], [5.527, 0.315, 8.637], [9.459, 8.843, 10.677], [9.044, 2.532, 0.982], [5.145, 3.791, 2.671], [10.197, 0.518, 10.303], [8.812, 10.082, 5.105], [10.21, 8.684, 2.73], [2.638, 2.886, 2.347], [10.49, 4.052, 8.206], [3.919, 0.607, 6.268], [2.122, 6.786, 8.036], [4.905, 5.599, 7.375], [1.51, 9.259, 0.578], [2.142, 1.012, 8.453], [5.168, 8.951, 1.93], [5.349, 7.767, 5.575], [7.683, 4.753, 2.408], [6.306, 3.817, 8.627], [1.53, 1.39, 0.601], [1.117, 1.068, 5.962], [1.511, 9.26, 8.697], [9.914, 9.171, 7.517], [3.627, 9.385, 3.946], [7.79, 5.456, 7.68], [6.553, 1.6, 0.751], [7.079, 8.155, 0.53]], "Si": [[8.466, 7.54, 0.109], [9.773, 3.156, 4.837], [4.559, 2.058, 5.92], [2.415, 1.357, 1.928], [6.243, 4.941, 3.12], [7.053, 10.617, 8.266], [3.702, 3.539, 3.367], [7.243, 5.073, 9.293], [8.97, 10.421, 10.771], [7.902, 1.519, 1.634]], "Zr": [[0.929, 8.06, 6.931]]}}, "run_times": ["melt and quench on the learned potential PET-MAD-S 1.6 (with VASP's single points, to correct its pressure), 6 runs (99 to 102 atoms): 4,678 to 14,401 s each on 4 vCPUs (AMD EPYC, Intel Xeon).", "r²SCAN+rVV10 relaxation in VASP, 6 runs (99 to 102 atoms): 303 to 922 s each on 16 vCPUs (AMD EPYC).", "r²SCAN response to a field in VASP, 4 runs (99 to 102 atoms): 1,074 to 2,353 s each on 16 vCPUs (AMD EPYC, Intel Xeon).", "r²SCAN+rVV10 force constants in VASP, 4 runs (99 to 102 atoms): 677 to 949 s each on 16 vCPUs (AMD EPYC, Intel Xeon).", "r²SCAN+rVV10 elastic constants in VASP, 6 runs (99 to 102 atoms): 708 to 2,292 s each on 16 vCPUs (AMD EPYC, Intel Xeon).", "HSE06 levels in VASP, 4 runs (99 to 102 atoms): 202 to 270 s each on 16 vCPUs (AMD EPYC).", "r²SCAN optical spectrum in VASP, 4 runs (99 to 102 atoms): 553 to 945 s each on 16 vCPUs (AMD EPYC, Intel Xeon)."]}